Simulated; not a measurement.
{"material": "amorphous SiO₂/largely crystalline HfO₂ with an oxide layer of 75% Al and 25% Pb", "family": "dipole layers between amorphous silica and largely crystalline hafnia", "design": {"dopant": "Pb", "codopant": "Al", "share": 75}, "added_cations_1e14_per_cm2": {"Al": 5.44, "Pb": 1.81}, "method": "Learned potentials made this structure. NEP89 quenched the two films, and PET-MAD relaxed them, and then, with every mass set to 25 u, melted the middle of the stack at 5000 K, held it at 3200 K for 4.5 ps, cooled it to 1400 K in 9 ps and then to 100 K, and relaxed it. r²SCAN at 500 eV (PAW, Γ point, dipole correction) then relaxed it for up to 12 steps, towards 0.12 eV/Å. Atoms tagged 0 stayed where the potentials put them, and those tagged 2 moved as one body. The undoped stacks' and crystalline oxides' values were calculated beforehand in the DFT code, with the same PAW files. A threshold shift is the vacuum step of a blank, which is the same stack with a layer of HfO₂, less this stack's.", "check_against_measurements": "This method missed its check: for six elements, differences between mean shifts were 0.32 V off, where 0.25 was allowed and predicting no change gives 0.44. That supports a large change's direction, and not its size. The other quantities are unchecked. Measured with Al alone, in other stacks: +40 mV for each 10¹⁴/cm² (Suarez-Segovia et al., IEEE Electron Device Letters), and +0.12 V for 0.56 nm of its oxide (Zheng et al., IEEE Transactions on Electron Devices, 2022). No measured shift was compared for Pb.", "limits": "There is no silicon channel, gate metal or fixed charge, and the layer was put at the interface by hand. The potentials have no explicit long-range electrostatics. PET-MAD's energies favour large dipoles more than r²SCAN's do, so it probably exaggerates differences between layers. The slab's free faces can set its gap. The melt's height is fixed by an assumed volume for each oxide, which the added thickness mostly repeats.", "note": "This is one small glass. Its step scatters from glass to glass by 0.6 to 1.2 V, depending on the layer, so only the mean of many is a prediction. A state's shares are as the DFT code divides it among the atoms, and another division would give other shares.", "zero_of_the_shifts": "The blank only adds HfO₂ to HfO₂, which should shift nothing, yet its vacuum step lies 0.26 ± 0.05 V from that of the stack with no layer, for an unknown cause. So the zero of these shifts is unsure by about that much, and those from the blank were mostly more negative than the measured ones. This layer's mean shift is negative from the blank and positive from the stack with no layer, so the calculation doesn't show which way it moves a threshold.", "threshold_shift_of_all_cells_V": {"mean": -0.208, "standard_error": 0.081, "cells": 128, "mean_from_the_stack_with_no_layer": 0.057}, "r2SCAN": {"vacuum_step_hafnia_less_silica_eV": -1.623, "slab_gap_eV": 4.062, "highest_filled_state_shares": {"Si": 0.01, "O": 0.94, "Hf": 0.01, "Al": 0.04, "Pb": 0.01}, "lowest_empty_state_shares": {"Si": 0.03, "O": 0.37, "Hf": 0.03, "Al": 0.0, "Pb": 0.58}, "threshold_shift_V": 0.079, "largest_force_left_eV_per_angstrom": 1.07, "dopants": {"Al": {"effective_coordination_number": 3.99, "oxygen_bond_angstrom": 1.776, "share_of_its_oxygens_on_Si": 0.32, "share_of_its_oxygens_on_Hf": 0.58}, "Pb": {"effective_coordination_number": 3.47, "oxygen_bond_angstrom": 2.331, "share_of_its_oxygens_on_Si": 0.71, "share_of_its_oxygens_on_Hf": 0.43}}, "Si_O_Si_bridges": 43, "oxygens_on_one_Si": 10, "O_O_bonds": 0}, "structure_from_the_learned_potentials": {"cell_angstrom": [10.5, 10.5, 29.0], "elements": "Si O Si Si Si O O O O Si O O Si O O O O O Si O O Si O O Si Si O Si O Si O O O O Si O O Si O Si O O O Si Si O Si Si Si O Si O O O Si O O O O O O O O Si O O O O O Si O O Hf O Hf O O O O O O Hf O O O Hf Hf O Hf O O Hf Hf Hf O O Hf O Hf O O Hf Hf Hf O Hf O O O Hf O O Hf Hf Hf O O O O O O Hf O O Hf O O O O O O O O O O Hf O O Hf Hf O O O O O O Al O Al O O Al O Al O Pb Al O O Al O Pb O", "tags": "0000100111000100000111001101100111011011100001101100001110011011110010002212121222122121222221112111211221222211221221211221112222211111121111111111111111111111111", "positions_angstrom": [[8.664, 9.329, 6.414], [10.185, 8.838, 6.353], [7.684, 6.596, 6.267], [7.259, 2.282, 8.693], [6.238, 9.352, 11.32], [2.057, 10.131, 6.335], [5.978, 1.662, 7.9], [4.303, 6.71, 12.691], [3.069, 9.11, 13.393], [2.769, 2.357, 9.318], [9.453, 3.037, 5.421], [3.985, 9.291, 7.811], [4.941, 5.082, 6.441], [10.117, 10.25, 10.141], [10.035, 4.465, 7.67], [1.264, 8.725, 8.399], [8.048, 9.364, 7.934], [1.68, 3.224, 8.467], [7.469, 8.053, 8.734], [4.664, 10.468, 15.014], [3.673, 7.484, 9.994], [10.357, 1.432, 13.55], [6.226, 5.941, 5.924], [8.746, 0.332, 5.804], [5.21, 4.341, 9.341], [3.835, 6.376, 11.186], [8.416, 2.32, 7.578], [8.878, 0.572, 10.878], [4.171, 3.138, 9.432], [5.539, 1.998, 6.354], [4.389, 0.881, 6.083], [10.367, 6.059, 12.417], [8.975, 8.006, 9.672], [8.036, 1.591, 9.928], [3.386, 0.126, 7.125], [2.319, 2.186, 10.868], [0.313, 5.133, 10.002], [2.026, 5.938, 6.288], [7.677, 10.123, 11.379], [4.236, 10.193, 13.482], [6.706, 3.705, 9.312], [6.88, 1.986, 5.431], [7.811, 8.13, 5.666], [4.512, 8.522, 9.112], [0.859, 4.606, 8.584], [9.467, 1.394, 12.166], [2.724, 2.242, 12.477], [1.22, 8.806, 6.778], [0.818, 6.204, 11.119], [4.956, 5.278, 10.655], [9.922, 4.499, 6.041], [8.8, 5.603, 5.645], [1.813, 5.718, 7.889], [5.887, 7.891, 8.593], [9.73, 9.333, 14.97], [3.517, 3.526, 13.088], [5.607, 9.631, 12.768], [4.932, 5.23, 8.044], [3.539, 5.602, 5.822], [0.777, 7.773, 10.69], [3.755, 1.02, 12.704], [0.9, 5.006, 5.524], [5.112, 9.683, 10.173], [10.487, 8.707, 9.622], [6.74, 7.835, 11.002], [0.057, 10.409, 14.052], [4.967, 3.49, 6.13], [1.839, 7.519, 6.035], [1.293, 2.109, 13.26], [8.409, 1.913, 6.007], [7.998, 6.759, 7.882], [3.024, 1.074, 8.368], [6.246, 5.135, 22.054], [7.358, 3.385, 21.763], [0.008, 3.305, 19.356], [10.079, 10.383, 21.566], [3.471, 5.062, 16.735], [7.689, 1.636, 23.577], [9.881, 5.212, 15.05], [4.88, 1.633, 23.529], [10.078, 3.378, 21.561], [3.582, 10.382, 23.152], [8.296, 7.319, 18.402], [2.11, 10.382, 21.76], [7.36, 10.387, 21.764], [5.969, 0.202, 18.977], [0.995, 1.632, 22.042], [8.847, 4.648, 19.227], [0.996, 8.632, 22.045], [2.438, 8.634, 23.575], [2.437, 1.635, 23.568], [8.834, 3.383, 23.15], [0.996, 5.131, 22.043], [2.076, 5.278, 18.154], [0.534, 6.617, 17.84], [3.469, 5.119, 19.701], [6.247, 8.637, 22.052], [0.806, 5.128, 19.933], [4.708, 6.675, 19.455], [0.403, 3.754, 17.388], [4.83, 10.385, 21.569], [4.372, 3.29, 19.549], [4.575, 3.303, 15.987], [8.834, 10.385, 23.152], [7.691, 5.134, 23.579], [2.364, 1.25, 17.888], [10.132, 1.634, 23.522], [4.881, 5.134, 23.528], [2.108, 6.882, 21.761], [6.244, 1.636, 22.053], [0.3, 8.616, 19.626], [5.352, 5.037, 15.109], [3.583, 6.882, 23.153], [3.58, 3.382, 23.152], [1.314, 8.582, 17.732], [10.077, 6.882, 21.562], [4.88, 8.632, 23.525], [4.071, 1.167, 18.955], [2.437, 5.132, 23.574], [5.413, 3.522, 17.799], [8.927, 2.0, 19.165], [8.836, 6.883, 23.153], [7.69, 8.639, 23.579], [6.249, 2.02, 19.941], [7.399, 3.316, 18.631], [6.006, 4.953, 19.891], [4.829, 6.883, 21.568], [10.132, 5.131, 23.518], [4.829, 3.383, 21.57], [2.109, 3.384, 21.757], [10.132, 8.628, 23.521], [5.87, 8.503, 19.796], [2.96, 7.244, 18.455], [7.912, 9.889, 18.991], [5.779, 9.404, 17.372], [7.641, 1.542, 15.763], [2.942, 9.768, 17.237], [7.358, 6.886, 21.769], [9.755, 0.064, 19.445], [9.74, 6.579, 19.378], [2.426, 3.176, 18.762], [8.24, 3.307, 16.727], [0.83, 1.528, 19.96], [4.216, 7.711, 15.504], [6.81, 1.364, 17.54], [8.404, 10.18, 15.447], [4.388, 9.335, 16.271], [6.074, 2.41, 14.928], [3.248, 7.492, 13.944], [2.356, 5.753, 11.332], [9.459, 7.951, 14.091], [9.801, 3.794, 15.952], [5.707, 6.784, 17.679], [0.145, 6.474, 14.18], [9.567, 2.275, 14.783], [8.047, 6.82, 12.537], [6.854, 8.212, 18.234], [0.597, 0.099, 17.938], [0.171, 8.756, 16.154], [4.758, 6.229, 16.26], [3.027, 2.105, 16.277], [5.598, 4.173, 13.008], [1.8, 6.757, 14.43]]}, "structure_after_r2SCAN": {"cell_angstrom": [10.5, 10.5, 29.0], "elements": "Si O Si Si Si O O O O Si O O Si O O O O O Si O O Si O O Si Si O Si O Si O O O O Si O O Si O Si O O O Si Si O Si Si Si O Si O O O Si O O O O O O O O Si O O O O O Si O O Hf O Hf O O O O O O Hf O O O Hf Hf O Hf O O Hf Hf Hf O O Hf O Hf O O Hf Hf Hf O Hf O O O Hf O O Hf Hf Hf O O O O O O Hf O O Hf O O O O O O O O O O Hf O O Hf Hf O O O O O O Al O Al O O Al O Al O Pb Al O O Al O Pb O", "tags": "0000100111000100000111001101100111011011100001101100001110011011110010002212121222122121222221112111211221222211221221211221112222211111121111111111111111111111111", "positions_angstrom": [[8.664, 9.329, 6.414], [10.185, 8.838, 6.353], [7.684, 6.596, 6.267], [7.259, 2.282, 8.693], [6.333, 9.379, 11.169], [2.057, 10.131, 6.335], [5.978, 1.662, 7.9], [4.076, 6.473, 12.638], [2.945, 8.842, 13.345], [2.803, 2.372, 9.302], [9.453, 3.037, 5.421], [3.985, 9.291, 7.811], [4.941, 5.082, 6.441], [10.068, 10.064, 10.179], [10.035, 4.465, 7.67], [1.264, 8.725, 8.399], [8.048, 9.364, 7.934], [1.68, 3.224, 8.467], [7.469, 8.053, 8.734], [4.79, 10.092, 14.749], [3.735, 7.497, 10.052], [10.437, 1.164, 13.361], [6.226, 5.941, 5.924], [8.746, 0.332, 5.804], [5.271, 4.345, 9.32], [3.911, 6.239, 11.085], [8.416, 2.32, 7.578], [8.879, 0.506, 10.842], [4.207, 3.163, 9.44], [5.539, 1.998, 6.354], [4.389, 0.881, 6.083], [10.817, 5.84, 12.435], [9.299, 7.717, 9.573], [8.021, 1.463, 9.85], [3.386, 0.126, 7.125], [2.411, 2.111, 10.856], [0.244, 5.125, 9.979], [2.026, 5.938, 6.288], [7.615, 10.307, 11.63], [4.235, 9.789, 13.262], [6.767, 3.707, 9.309], [6.88, 1.986, 5.431], [7.811, 8.13, 5.666], [4.512, 8.522, 9.112], [0.859, 4.606, 8.584], [9.626, 1.405, 11.969], [2.84, 1.894, 12.424], [1.22, 8.806, 6.778], [1.056, 6.056, 11.048], [5.19, 5.324, 10.61], [9.922, 4.499, 6.041], [8.8, 5.603, 5.645], [1.813, 5.718, 7.889], [5.887, 7.891, 8.593], [9.488, 8.979, 14.424], [3.741, 3.015, 13.218], [5.521, 9.058, 12.529], [4.932, 5.23, 8.044], [3.539, 5.602, 5.822], [1.022, 7.67, 10.732], [3.814, 0.606, 12.418], [0.9, 5.006, 5.524], [5.171, 9.744, 10.081], [10.659, 8.582, 9.665], [7.152, 8.133, 10.521], [-0.001, 10.095, 13.734], [4.967, 3.49, 6.13], [1.839, 7.519, 6.035], [1.434, 1.745, 13.219], [8.409, 1.913, 6.007], [7.998, 6.759, 7.882], [3.024, 1.074, 8.368], [6.22, 4.508, 21.49], [7.332, 2.758, 21.2], [-0.03, 2.708, 18.814], [10.053, 9.756, 21.002], [3.458, 4.547, 16.108], [7.662, 1.009, 23.014], [9.691, 4.986, 14.776], [4.854, 1.005, 22.966], [10.052, 2.751, 20.998], [3.556, 9.755, 22.589], [8.301, 6.717, 17.876], [2.084, 9.754, 21.197], [7.333, 9.76, 21.2], [5.937, -0.389, 18.509], [0.968, 1.005, 21.479], [8.831, 4.071, 18.769], [0.97, 8.005, 21.482], [2.412, 8.006, 23.011], [2.411, 1.008, 23.005], [8.808, 2.755, 22.587], [0.97, 4.504, 21.48], [2.056, 4.686, 17.581], [0.497, 6.006, 17.279], [3.469, 4.5, 19.098], [6.221, 8.009, 21.488], [0.81, 4.53, 19.381], [4.643, 6.098, 18.909], [0.35, 3.285, 16.882], [4.804, 9.758, 21.006], [4.305, 2.646, 18.964], [4.357, 2.808, 15.332], [8.807, 9.758, 22.589], [7.664, 4.506, 23.016], [2.284, 0.619, 17.385], [10.106, 1.006, 22.958], [4.854, 4.507, 22.964], [2.082, 6.255, 21.198], [6.218, 1.008, 21.489], [0.284, 8.018, 18.996], [5.574, 4.568, 14.719], [3.556, 6.254, 22.59], [3.554, 2.755, 22.589], [1.205, 7.944, 17.007], [10.051, 6.254, 20.998], [4.854, 8.005, 22.961], [4.013, 0.524, 18.416], [2.411, 4.505, 23.01], [5.29, 2.91, 17.242], [8.898, 1.412, 18.604], [8.81, 6.256, 22.59], [7.664, 8.012, 23.015], [6.191, 1.423, 19.419], [7.295, 2.817, 18.181], [6.015, 4.299, 19.34], [4.803, 6.256, 21.005], [10.106, 4.503, 22.955], [4.803, 2.756, 21.006], [2.083, 2.757, 21.193], [10.106, 8.001, 22.958], [5.867, 7.895, 19.322], [2.93, 6.653, 17.908], [7.888, 9.272, 18.456], [5.776, 8.822, 16.953], [7.555, 1.166, 15.323], [2.849, 9.174, 16.684], [7.332, 6.259, 21.205], [9.731, -0.544, 18.854], [9.739, 5.982, 18.838], [2.346, 2.575, 18.205], [8.096, 2.95, 16.299], [0.823, 0.89, 19.367], [4.302, 7.245, 15.179], [6.766, 0.823, 17.058], [8.18, 9.829, 14.844], [4.407, 8.852, 15.894], [6.061, 1.996, 14.372], [3.076, 7.208, 13.876], [2.534, 5.403, 10.892], [9.299, 7.682, 13.42], [9.647, 3.496, 15.575], [5.743, 6.202, 17.235], [0.023, 6.369, 14.171], [9.576, 1.953, 14.533], [8.565, 6.512, 11.535], [6.886, 7.648, 17.786], [0.503, -0.518, 17.292], [-0.305, 8.132, 15.642], [4.844, 5.708, 15.794], [2.927, 1.538, 15.801], [6.026, 3.656, 12.827], [1.667, 6.676, 14.753]]}, "run_times": ["melt and quench of 2 cells with the learned potential PET-MAD, 64 runs (163 atoms): 2,264 to 5,360 s each on 4 vCPUs (AMD EPYC, Intel Xeon).", "r²SCAN relaxation, 128 runs (163 atoms): 98 to 851 s each on 16 vCPUs (AMD EPYC, Intel Xeon).", "HSE06 single point, 4 runs (163 atoms): 408 to 839 s each on 16 vCPUs (AMD EPYC, Intel Xeon)."]}